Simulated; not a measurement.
{"material": "amorphous SiO₂/largely crystalline HfO₂ with an oxide layer of 75% Gd and 25% Ca", "family": "dipole layers between amorphous silica and largely crystalline hafnia", "design": {"dopant": "Gd", "codopant": "Ca", "share": 25}, "added_cations_1e14_per_cm2": {"Ca": 1.81, "Gd": 5.44}, "method": "Learned potentials made this structure. NEP89 quenched the two films, and PET-MAD relaxed them, and then, with every mass set to 25 u, melted the middle of the stack at 5000 K, held it at 3200 K for 4.5 ps, cooled it to 1400 K in 9 ps and then to 100 K, and relaxed it. r²SCAN in VASP at 420 eV (PAW, Γ point, dipole correction) then relaxed it for up to 12 steps, towards 0.12 eV/Å. Atoms tagged 0 stayed where the potentials put them, and those tagged 2 moved as one body. A threshold shift is the vacuum step of a blank, which is the same stack with a layer of HfO₂, less this stack's. The learned potential is poor for open 4f shells, so it melted Y in place of Gd, and only the DFT relaxation tells the two apart. There Gd is trivalent, with its 4f electrons held in the core, so their levels are left out of the gap. Our DFT code has no PAW file of Eu, Gd or Yb with 4f in the core, so VASP calculated these cells. The undoped ones are our DFT code's.", "check_against_measurements": "This method missed its check: for six elements, differences between mean shifts were 0.32 V off, where 0.25 was allowed and predicting no change gives 0.44. That supports a large change's direction, and not its size. The other quantities are unchecked. No measured shift was compared for Ca. Measured with Gd alone, in other stacks: about −0.35 V from a cap of unknown dose, though +0.11 V without the gate's silicon overlayer (Caraveo-Frescas et al., Applied Physics Letters, 2012).", "limits": "There is no silicon channel, gate metal or fixed charge, and the layer was put at the interface by hand. The potentials have no explicit long-range electrostatics. PET-MAD's energies favour large dipoles more than r²SCAN's do, so it probably exaggerates differences between layers. The slab's free faces can set its gap. The melt's height is fixed by an assumed volume for each oxide, which the added thickness mostly repeats.", "note": "This is one small glass. Its step scatters from glass to glass by 0.6 to 1.2 V, depending on the layer, so only the mean of many is a prediction. A state's shares are of its weight inside VASP's PAW spheres, and another division would give other shares.", "zero_of_the_shifts": "The blank only adds HfO₂ to HfO₂, which should shift nothing, yet its vacuum step lies 0.26 ± 0.05 V from that of the stack with no layer, for an unknown cause. So the zero of these shifts is unsure by about that much, and those from the blank were mostly more negative than the measured ones.", "threshold_shift_of_all_cells_V": {"mean": -0.67, "standard_error": 0.079, "cells": 127, "mean_from_the_stack_with_no_layer": -0.409}, "r2SCAN": {"vacuum_step_hafnia_less_silica_eV": -0.742, "slab_gap_eV": 4.071, "highest_filled_state_shares": {"O": 0.93, "Si": 0.0, "Hf": 0.04, "Gd": 0.03, "Ca": 0.0}, "lowest_empty_state_shares": {"O": 0.18, "Si": 0.0, "Hf": 0.81, "Gd": 0.01, "Ca": 0.0}, "threshold_shift_V": -0.829, "largest_force_left_eV_per_angstrom": 0.932, "dopants": {"Ca": {"effective_coordination_number": 4.5, "oxygen_bond_angstrom": 2.313, "share_of_its_oxygens_on_Si": 1.0, "share_of_its_oxygens_on_Hf": 0.0}, "Gd": {"effective_coordination_number": 5.47, "oxygen_bond_angstrom": 2.325, "share_of_its_oxygens_on_Si": 0.46, "share_of_its_oxygens_on_Hf": 0.62}}, "Si_O_Si_bridges": 40, "oxygens_on_one_Si": 16, "O_O_bonds": 0}, "structure_from_the_learned_potentials": {"cell_angstrom": [10.5, 10.5, 29.0], "elements": "O Si Si O O Si Si O O Si O O O O O O Si Si O O O O O Si O O O O O Si O O Si Si Si O O O O O Si O Si O O Si O Si O O O O O O Si Si Si O Si O Si O O O O O Si Si Si O O O O O O O Hf O O Hf Hf O Hf O Hf O O Hf O O O Hf O O Hf O Hf O O Hf O O O O Hf O O O Hf Hf O O O Hf O Hf O Hf O O O Hf O Hf O Hf O O O Hf O O Hf O O Hf O Hf O O O Hf O O Gd O O O O O Gd Gd O Ca Gd Gd O O O O O Ca Gd", "tags": "0111011010010010000011001111000001011000110100110100011000110100110110001221211212112121121222211112112222122112222121112112211212111221221121221111111111111111111", "positions_angstrom": [[3.617, 1.126, 7.389], [8.825, 3.105, 11.256], [5.992, 1.361, 14.288], [8.749, 1.631, 10.507], [2.63, 7.328, 5.563], [7.248, 6.93, 12.024], [1.56, 1.52, 10.745], [6.095, 4.151, 5.8], [5.79, 6.844, 11.158], [1.507, 3.139, 6.185], [9.418, 0.23, 6.017], [1.799, 8.036, 10.005], [2.141, 4.634, 5.946], [0.182, 6.115, 6.008], [5.891, 2.6, 10.131], [10.441, 2.784, 5.853], [6.279, 2.517, 5.99], [1.749, 6.162, 6.339], [7.219, 9.412, 6.868], [8.988, 1.961, 7.939], [1.964, 0.349, 11.819], [7.382, 3.494, 11.937], [2.459, 2.173, 5.289], [8.832, 9.543, 6.969], [7.646, 8.346, 12.626], [4.252, 8.849, 10.787], [8.265, 6.519, 10.844], [0.82, 8.48, 12.305], [9.32, 8.074, 6.573], [2.61, 7.685, 8.658], [4.846, 8.746, 6.33], [6.202, 2.205, 7.589], [6.778, 5.261, 6.79], [4.444, 6.082, 16.011], [9.443, 6.507, 6.945], [0.502, 0.978, 9.657], [2.504, 9.721, 14.094], [1.699, 2.822, 7.78], [9.465, 6.393, 8.576], [7.808, 2.2, 5.538], [1.423, 7.289, 11.387], [7.068, 5.831, 13.196], [3.26, 8.761, 6.106], [0.285, 6.106, 11.006], [5.09, 1.649, 5.273], [9.194, 1.832, 6.315], [2.969, 1.541, 9.862], [1.326, 9.869, 12.995], [9.324, 9.931, 8.468], [9.252, 4.188, 10.105], [3.969, 6.852, 8.972], [2.619, 8.9, 7.584], [6.53, 4.688, 8.29], [9.659, 3.41, 12.614], [5.84, 3.05, 11.72], [3.077, 2.262, 8.416], [6.088, 8.315, 7.236], [6.265, 6.781, 6.745], [9.439, 5.802, 10.07], [1.415, 2.932, 11.407], [3.602, 1.123, 5.758], [4.655, 3.982, 12.098], [8.343, 5.433, 6.446], [1.749, 6.509, 7.946], [6.408, 10.3, 14.39], [4.212, 4.637, 15.174], [5.746, 3.326, 8.667], [9.468, 0.968, 9.148], [5.006, 7.707, 9.996], [5.972, 8.356, 8.868], [3.092, 10.142, 5.256], [4.138, 3.494, 8.517], [2.008, 2.249, 15.983], [0.107, 7.907, 21.721], [0.156, 9.658, 23.675], [1.007, 7.631, 18.01], [1.522, 9.657, 22.201], [7.865, 3.962, 18.073], [4.219, 9.846, 19.304], [6.771, 2.65, 22.219], [10.173, 7.417, 19.571], [5.359, 0.905, 21.731], [8.721, 3.835, 19.881], [10.427, 2.786, 19.448], [9.362, 4.401, 23.311], [7.078, 2.405, 14.948], [8.214, 9.654, 23.741], [7.61, 2.102, 17.059], [0.03, 0.033, 13.718], [7.882, 4.4, 21.932], [5.754, 1.641, 12.637], [6.77, 6.151, 22.219], [2.957, 9.655, 23.735], [8.216, 6.154, 23.741], [1.521, 2.656, 22.198], [2.784, 9.654, 16.791], [2.233, 5.759, 18.337], [5.462, 2.564, 17.532], [8.898, 10.186, 16.31], [6.774, 9.652, 22.214], [9.359, 9.32, 19.511], [1.342, 9.72, 20.077], [5.4, 2.65, 23.691], [5.355, 4.4, 21.733], [1.52, 6.157, 22.2], [2.637, 7.907, 21.917], [8.984, 5.792, 19.639], [7.885, 7.902, 21.927], [9.361, 7.903, 23.311], [0.7, 2.932, 17.351], [0.814, 0.828, 17.926], [5.356, 7.896, 21.732], [8.215, 2.65, 23.744], [9.363, 0.904, 23.31], [5.401, 6.149, 23.692], [10.137, 6.511, 16.159], [0.105, 4.406, 21.719], [2.56, 9.018, 18.645], [5.558, 5.678, 17.104], [6.713, 9.63, 20.035], [0.158, 2.656, 23.676], [3.903, 3.011, 16.38], [7.057, 2.696, 20.208], [4.104, 4.404, 23.313], [5.4, 9.653, 23.682], [7.348, 6.077, 17.961], [1.281, 6.183, 20.105], [2.639, 0.904, 21.915], [8.509, 1.086, 18.638], [4.104, 7.903, 23.313], [3.578, 7.299, 19.058], [6.497, 6.343, 19.913], [10.269, 0.635, 19.591], [2.635, 4.409, 21.917], [0.157, 6.154, 23.677], [7.955, 9.509, 17.973], [0.11, 0.91, 21.719], [4.105, 0.903, 23.311], [4.784, 7.316, 14.993], [9.5, 2.663, 16.352], [7.888, 0.903, 21.924], [5.424, 8.036, 19.609], [2.958, 2.656, 23.727], [2.958, 6.157, 23.732], [5.662, 1.044, 19.376], [4.549, 1.452, 15.044], [2.982, 6.413, 16.611], [0.511, 5.041, 17.4], [10.408, 5.316, 14.468], [6.45, 8.066, 17.847], [0.808, 10.29, 15.903], [8.35, 4.369, 14.285], [6.492, 0.312, 17.387], [4.341, 0.343, 11.278], [4.363, 9.495, 15.338], [1.055, 4.565, 12.74], [10.311, 8.246, 15.239], [2.756, 3.809, 17.97], [8.28, 5.77, 16.028], [2.42, 6.342, 12.229], [8.935, 7.495, 17.769], [4.598, 5.94, 13.034], [8.627, 9.397, 14.223]]}, "structure_after_r2SCAN": {"cell_angstrom": [10.5, 10.5, 29.0], "elements": "O Si Si O O Si Si O O Si O O O O O O Si Si O O O O O Si O O O O O Si O O Si Si Si O O O O O Si O Si O O Si O Si O O O O O O Si Si Si O Si O Si O O O O O Si Si Si O O O O O O O Hf O O Hf Hf O Hf O Hf O O Hf O O O Hf O O Hf O Hf O O Hf O O O O Hf O O O Hf Hf O O O Hf O Hf O Hf O O O Hf O Hf O Hf O O O Hf O O Hf O O Hf O Hf O O O Hf O O Gd O O O O O Gd Gd O Ca Gd Gd O O O O O Ca Gd", "tags": "0111011010010010000011001111000001011000110100110100011000110100110110001221211212112121121222211112112222122112222121112112211212111221221121221111111111111111111", "positions_angstrom": [[3.617, 1.126, 7.389], [8.766, 3.067, 11.271], [5.35, 1.448, 14.078], [8.707, 1.593, 10.502], [2.63, 7.328, 5.563], [7.243, 6.9, 11.866], [1.573, 1.511, 10.757], [6.095, 4.151, 5.8], [6.022, 6.484, 10.769], [1.507, 3.139, 6.185], [9.418, 0.23, 6.017], [1.876, 8.017, 10.047], [2.141, 4.634, 5.946], [0.182, 6.115, 6.008], [5.942, 2.673, 10.113], [10.441, 2.784, 5.853], [6.279, 2.517, 5.99], [1.749, 6.162, 6.339], [7.219, 9.412, 6.868], [8.988, 1.961, 7.939], [1.861, 0.208, 11.711], [7.318, 3.309, 12.045], [2.459, 2.173, 5.289], [8.832, 9.543, 6.969], [7.148, 8.451, 12.326], [4.406, 8.412, 11.103], [8.576, 6.653, 11.005], [0.587, 8.397, 12.154], [9.32, 8.074, 6.573], [2.61, 7.685, 8.658], [4.846, 8.746, 6.33], [6.202, 2.205, 7.589], [6.778, 5.261, 6.79], [3.718, 6.146, 15.676], [9.443, 6.507, 6.945], [0.49, 1.07, 9.639], [2.065, 9.672, 14.082], [1.699, 2.822, 7.78], [9.465, 6.393, 8.576], [7.808, 2.2, 5.538], [1.345, 7.192, 11.36], [6.997, 5.9, 13.087], [3.26, 8.761, 6.106], [0.427, 5.926, 10.824], [5.09, 1.649, 5.273], [9.194, 1.832, 6.315], [2.98, 1.504, 9.858], [1.043, 9.802, 12.846], [9.324, 9.931, 8.468], [9.066, 4.188, 10.11], [3.969, 6.852, 8.972], [2.619, 8.9, 7.584], [6.53, 4.688, 8.29], [9.664, 3.402, 12.573], [5.719, 3.154, 11.657], [3.077, 2.262, 8.416], [6.088, 8.315, 7.236], [6.265, 6.781, 6.745], [9.493, 5.76, 10.061], [1.499, 2.861, 11.54], [3.602, 1.123, 5.758], [4.692, 4.268, 11.987], [8.343, 5.433, 6.446], [1.749, 6.509, 7.946], [5.699, 10.36, 14.072], [3.355, 4.744, 14.796], [5.746, 3.326, 8.667], [9.459, 0.971, 9.151], [5.098, 7.539, 9.957], [5.972, 8.356, 8.868], [3.092, 10.142, 5.256], [4.138, 3.494, 8.517], [1.317, 2.625, 15.539], [-0.674, 8.077, 21.333], [-0.625, 9.828, 23.288], [0.284, 7.805, 17.632], [0.741, 9.827, 21.813], [7.133, 4.128, 17.76], [3.503, 9.905, 19.101], [5.99, 2.82, 21.831], [9.423, 7.6, 19.2], [4.578, 1.075, 21.343], [7.996, 4.037, 19.564], [9.638, 2.927, 19.091], [8.581, 4.571, 22.923], [6.481, 2.428, 14.733], [7.433, 9.824, 23.353], [6.873, 2.292, 16.777], [-0.301, 0.055, 13.395], [7.101, 4.57, 21.544], [5.272, 1.752, 12.443], [5.989, 6.321, 21.831], [2.176, 9.825, 23.347], [7.435, 6.324, 23.353], [0.74, 2.826, 21.81], [2.21, 9.812, 16.698], [1.588, 5.832, 18.067], [4.804, 2.688, 17.226], [8.216, 10.269, 15.973], [5.993, 9.822, 21.827], [8.644, 9.497, 19.128], [0.581, 9.921, 19.711], [4.619, 2.82, 23.304], [4.574, 4.57, 21.345], [0.739, 6.327, 21.813], [1.856, 8.077, 21.529], [8.274, 5.966, 19.273], [7.104, 8.072, 21.54], [8.58, 8.073, 22.923], [0.02, 3.098, 16.994], [0.085, 1.064, 17.536], [4.575, 8.066, 21.344], [7.434, 2.82, 23.356], [8.582, 1.074, 22.922], [4.62, 6.318, 23.304], [9.586, 6.661, 15.917], [-0.676, 4.575, 21.331], [1.864, 9.065, 18.45], [4.85, 5.645, 16.726], [6.013, 9.738, 19.639], [-0.623, 2.826, 23.288], [3.24, 3.168, 16.067], [6.354, 2.847, 19.846], [3.323, 4.574, 22.925], [4.619, 9.822, 23.294], [6.655, 6.183, 17.544], [0.549, 6.394, 19.741], [1.858, 1.074, 21.527], [7.712, 1.172, 18.251], [3.323, 8.073, 22.925], [2.907, 7.356, 18.754], [5.807, 6.484, 19.525], [9.521, 0.813, 19.194], [1.854, 4.579, 21.529], [-0.624, 6.324, 23.289], [7.224, 9.628, 17.591], [-0.671, 1.08, 21.331], [3.324, 1.073, 22.924], [4.243, 7.388, 14.777], [8.786, 2.897, 16.047], [7.106, 1.073, 21.536], [4.733, 8.147, 19.24], [2.177, 2.825, 23.34], [2.177, 6.327, 23.344], [4.93, 1.154, 19.024], [3.91, 1.644, 14.799], [2.278, 6.511, 16.322], [-0.153, 5.174, 17.23], [10.119, 5.385, 14.423], [5.626, 8.196, 17.382], [0.284, 10.221, 15.651], [8.139, 4.29, 14.13], [5.681, 0.343, 16.947], [4.215, 0.003, 11.376], [4.068, 9.519, 15.501], [1.2, 4.416, 13.077], [9.665, 8.343, 14.896], [2.1, 3.897, 17.707], [7.778, 5.849, 15.794], [2.277, 6.342, 12.36], [8.168, 7.683, 17.455], [4.526, 6.321, 12.732], [8.136, 9.624, 13.83]]}, "run_times": ["melt and quench of 2 cells with the learned potential PET-MAD, 64 runs (163 atoms): 2,271 to 5,568 s each on 4 vCPUs (AMD EPYC, Intel Xeon).", "r²SCAN relaxation in VASP, 127 runs (163 atoms): 936 to 10,244 s each on 16 vCPUs (AMD EPYC, Intel Xeon).", "HSE06 single point in VASP, 4 runs (163 atoms): 1,462 to 2,427 s each on 16 vCPUs (AMD EPYC, Intel Xeon)."]}